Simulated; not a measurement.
{"material": "amorphous Si₈₄Sr₁₆ oxide", "nominal_atomic_percent": {"O": 64.79, "Si": 29.58, "Sr": 5.63}, "how_its_cells_were_made": "The learned potential PET-MAD-S 1.6 cooled 6 melts of about 100 atoms (starting temperature 4000 to 4400 K) at 88 to 97 K/ps, with its pressure corrected to DFT's, to 45% of their starting temperature, and then to 300 K in a few ps. VASP, in r²SCAN+rVV10 without spin, then relaxed each glass's atoms and volume at 0 K. Springs kept the hot anions from pairing. So fast a quench leaves more disorder than a real glass has, and the composition may really crystallise or unmix.", "cell": "Number 4 of 6. One cell's values scatter about the glass's.", "atoms_in_the_cell": {"O": 66, "Si": 30, "Sr": 6}, "structure": {"method": "A learned potential's quench, last relaxed in r²SCAN+rVV10 by our DFT code.", "cubic_cell_side_angstrom": 11.412, "positions_angstrom": {"O": [[4.12, 0.89, 10.43], [10.33, 3.84, 3.94], [7.62, 7.38, 6.94], [2.8, 6.72, 6.98], [7.9, 11.33, 2.36], [3.34, 4.17, 3.29], [5.86, 4.63, 2.42], [11.34, 0.84, 1.57], [3.49, 7.16, 11.03], [10.63, 8.62, 10.37], [9.37, 5.75, 5.94], [3.37, 9.56, 6.32], [2.01, 8.74, 4.03], [8.95, 9.77, 8.57], [7.47, 4.09, 0.57], [1.93, 0.95, 8.91], [6.76, 6.6, 0.84], [1.81, 9.16, 10.82], [4.93, 2.23, 2.25], [11.11, 0.65, 10.33], [3.96, 11.38, 1.41], [3.94, 2.43, 8.29], [1.05, 7.6, 8.86], [6.05, 5.71, 5.04], [5.55, 8.09, 5.43], [3.03, 0.88, 3.57], [5.71, 9.17, 7.67], [4.05, 4.45, 6.7], [8.73, 2.34, 7.21], [8.38, 4.97, 8.2], [6.62, 3.76, 6.77], [6.76, 9.17, 1.06], [2.88, 1.96, 5.94], [8.97, 7.92, 1.63], [1.16, 4.64, 4.94], [5.54, 3.15, 4.5], [4.68, 7.08, 3.12], [7.32, 2.86, 9.33], [1.48, 11.09, 5.35], [0.52, 10.18, 8.68], [5.3, 6.57, 7.71], [9.36, 2.09, 0.25], [9.67, 8.8, 4.06], [7.95, 4.06, 4.46], [10.9, 3.43, 6.47], [4.22, 11.25, 8.09], [4.96, 4.96, 11.34], [9.47, 6.15, 3.41], [8.77, 10.48, 0.06], [2.37, 4.79, 0.21], [0.39, 3.03, 0.05], [10.48, 3.05, 9.07], [0.93, 4.12, 2.34], [9.66, 7.26, 8.34], [10.95, 0.91, 7.64], [3.48, 5.33, 9.18], [0.35, 5.98, 7.0], [6.33, 0.12, 0.14], [4.45, 9.68, 10.98], [1.78, 3.78, 7.47], [8.16, 7.83, 10.47], [0.95, 8.59, 6.41], [3.43, 8.78, 8.83], [2.55, 2.25, 1.25], [0.84, 2.08, 4.27], [7.3, 7.55, 3.63]], "Si": [[0.7, 4.48, 6.51], [8.85, 7.66, 3.28], [5.84, 7.1, 4.15], [3.92, 5.76, 7.68], [3.19, 3.11, 7.04], [3.57, 1.35, 2.13], [1.63, 3.53, 0.97], [2.05, 1.13, 4.81], [2.03, 9.49, 5.4], [3.34, 8.66, 10.45], [3.58, 5.54, 10.79], [7.69, 3.44, 7.93], [4.74, 11.2, 0.03], [4.79, 3.64, 3.12], [0.52, 3.6, 3.83], [10.9, 1.63, 0.28], [10.31, 2.47, 7.64], [7.48, 10.64, 0.99], [6.5, 4.2, 5.24], [0.43, 0.39, 8.93], [4.17, 9.69, 7.7], [7.65, 7.9, 0.62], [6.27, 5.06, 0.9], [0.65, 8.92, 9.7], [3.54, 1.02, 8.95], [6.05, 7.77, 6.91], [9.3, 4.97, 4.49], [1.3, 7.25, 7.31], [8.76, 6.3, 7.35], [9.25, 8.49, 9.46]], "Sr": [[2.52, 6.47, 3.3], [9.3, 4.32, 10.59], [10.34, 10.21, 1.95], [8.41, 0.7, 9.74], [7.77, 2.33, 2.19], [10.02, 9.65, 6.38]]}}, "density": {"method": "The volume that VASP's r²SCAN+rVV10 gave after the learned potential's quench.", "known_error": "It was 4% from the measured density (root mean square) in 45 oxide glasses and dense films.", "g_per_cm3": 2.71}, "thermal_conductivity": {"method": "Calculated by the harmonic theory of Allen and Feldman, in r²SCAN+rVV10 without spin, by our plane-wave PAW DFT code. That relaxed the cell's atoms again at its volume, to 0.003 eV/Å, and found its force constants by perturbation theory, at 500 eV and Γ. They were interpolated to 4×4×4 wavevectors, with the long-ranged forces of the Born charges. A mode's diffusivity sums its couplings to the others by the heat flux, and we gave that sum's delta function a Gaussian's standard deviation of 1.4 meV, which is four spacings of the lower half of the modes. The modes have Bose–Einstein statistics, and the structure is frozen at every temperature. Anharmonicity, the long free paths of sound waves, any electrons' heat and a film's interfaces are left out.", "known_error": "It usually reads low, and it failed its check on films. For about 55 bulk oxide glasses at room temperature, it gave a median 0.8 of the measured value, and 0.65 to 1.1 for eight in ten. About a quarter of those were measured as diffusivities, which we multiplied by our own heat capacities. For 19 oxide and nitride films the median was 0.8 too, but that range was 0.5 to 1.6, and it predicted the changes between one laboratory's films no better than assuming none. In–Zn and In–Ga–Zn oxides read 0.45 to 0.75, and no oxide of Hf or Zr could be checked. Other temperatures are nearly unchecked, and the cold values can be much lower still, as Si₃N₄'s was at 100 K.", "at_300_k_w_per_m_k": 0.765, "along_x_y_and_z_at_300_k_w_per_m_k": [0.71, 0.838, 0.747], "by_temperature_w_per_m_k": {"100 K": 0.384, "150 K": 0.532, "200 K": 0.635, "250 K": 0.71, "300 K": 0.765, "400 K": 0.842, "500 K": 0.89, "600 K": 0.922}}, "dielectric_response": {"method": "Perturbation theory in r²SCAN+rVV10 by our DFT code, on a shifted 2×2×2 mesh, with the ions' part from the harmonic modes at Γ. One soft mode can dominate that part in a cell.", "known_error": "These weren't themselves checked against measurements. In 356 oxide cells both constants were a median 2% above those of a method in VASP, whose static constant erred by about 25% against measured oxides. That one was 1.6 to 1.8 times too high for five of nine films with much La or Zr, and only 0.4 to 0.6 of the four highest measured constants, those of Nb₂O₅, SrTa₂O₆, LaLuO₃ and a bismuth borate.", "electronic_dielectric_constant": 2.34, "static_dielectric_constant": 7.25, "mean_born_charges_e": {"O": -1.66, "Si": 3.18, "Sr": 2.38}}, "run_times": ["r²SCAN+rVV10 relaxation, perturbation theory with a field and Allen–Feldman sums in our DFT code (102 atoms): 526 s on 16 vCPUs (AMD EPYC)."]}